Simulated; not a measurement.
{"material": "Pm-3m CoAl(100) on R32 Ni₃Se₂(10-11)", "family": "joints between two conductors", "design": {"substrate": "Ni3Se2", "film": "CoAl", "fit": 1}, "method": "One abrupt interface between two stoichiometric slabs in vacuum, at 0 K, with the film strained to the substrate. Indices are on the axes of each space group's standard setting. Each crystal was relaxed beforehand in r²SCAN+rVV10 in VASP. The learned potential PET-MAD ranked its faces and endings, and with D3 chose the arrangement, and but for magnetic metals and some other magnets set the film's thinning and inner displacements and each slab's far face, which DFT holds as they are. r²SCAN+rVV10 in our DFT code (PAW, 480 eV, dipole correction) relaxed up to 6 Å on each side of the interface, and the same atoms of each slab alone, for up to three pairs of endings. The values are those of the pair with the highest work of separation less the cost of its two cuts, which is the potential's less what the bare slabs gain in DFT.", "check_against_measurements": {"summary": "The works were compared with published values for 30 pairs. The 6 pairs of solid elements, whose values rest on estimated surface energies, were 0.27 J/m² off (root mean square), but the 24 of a metal on a carbide, nitride or boride, mostly measured as liquid drops and then raised by 28% (the median by which the solid metals' calculated surface energies exceed their liquids' measured surface tensions), were 1.3 J/m² too high on average, and their differences hardly beat predicting none (1.15 against 1.26 J/m²). The work functions of 41 faces, nearly all of elements, were 0.31 eV off, and 0.11 eV too low on average. Works between other compounds, and the distance, are unchecked. About a fifth of the library was added after this comparison: most of its magnets, ordered alloys and semimetals, every crystal of over 24 atoms, and those with Pr, Nd or a noble gas.", "properties": {"work of separation": {"bar": "missed, with an error in a change of 1.18 J/m², against a bar of 0.45 and 1.44 for predicting no change", "least_change_taken_as_resolved": "1.45 J/m²"}, "contact potential": {"bar": "missed, with an error in a change of 0.41 eV, against a bar of 0.30 and 0.82 for predicting no change", "least_change_taken_as_resolved": "0.45 eV"}}}, "warnings": ["Nothing tests how far the two crystals would react in time, or whether this interface could be grown. Other faces, endings or oxygen contents can give very different values."], "caution": "Some of these results are doubtful; see the notes after them.", "substrate": {"formula": "Ni3Se2", "space_group": "R32", "lattice_lengths_A": [5.96, 5.96, 7.173], "face": "(10-11)", "cells_in_the_ending": 1, "outer_planes_before_relaxing": "NiSe, Ni at 1.1 Å, NiSe at 2.1 Å", "on_the_relaxed_bare_face": "each element's outermost atom lies at a depth of 0.0 Å for Se and 0.3 Å for Ni", "bare_work_function_eV": 4.63}, "film": {"formula": "CoAl", "space_group": "Pm-3m", "lattice_lengths_A": [2.817, 2.817, 2.817], "face": "(100)", "cells_in_the_ending": 1, "outer_planes_before_relaxing": "Co, Al at 1.4 Å, Co at 2.8 Å", "on_the_relaxed_bare_face": "each element's outermost atom lies at a depth of 0.0 Å for Co and 1.3 Å for Al", "note": "The lattice lengths are the unstrained crystal's, and the bare levels the strained film's.", "bare_work_function_eV": 4.37}, "fit": "9 cells of CoAl(100) on 4 of Ni₃Se₂(10-11), with [001] along [1-10-1], in 70.2 Å² and 150 atoms; the film is strained by −0.2% and −1.4% in the plane and +0.7% along its normal", "values": {"work_of_separation_J_per_m2": 3.27, "shortest_distance_across_A": 2.19, "contact_potential_eV": -0.26}, "standard_errors": {}, "definitions": {"work_of_separation_J_per_m2": "The energy to part the interface into two relaxed slabs, with the film still strained.", "shortest_distance_across_A": "The shortest distance between an atom of the substrate and one of the film.", "contact_potential_eV": "The film's work function less the substrate's, on the bare faces that join."}, "search": ["the learned potential PET-MAD, with D3's dispersion, relaxed 32 placings of 2 pairs of endings, and has a work of separation of 3.49 J/m² for this one", "Ni₃Se₂ ends, before relaxing and in one cell of its face, in NiSe, Ni at 1.1 Å, NiSe at 2.1 Å", "CoAl ends, before relaxing and in one cell of its face, in Co, Al at 1.4 Å, Co at 2.8 Å"], "other_endings": ["in the same DFT with CoAl ending in Al, Co at 1.4 Å, Al at 2.8 Å, which ranks 0.89 J/m² behind: contact potential −0.47 eV and work of separation 2.34 J/m², with a bare work function of 4.16 eV for CoAl and Al–Ni nearest across (its joined cell's furthest atom, of Ni, moved 0.77 Å)"], "bonding": "shortest distance across 2.19 Å (Co–Se, the film's atom first); contacts within 1.17 times their covalent radii and 0.7 Å of both atoms' shortest: Co–Se 12.8 per nm² at 2.19–2.38 Å, Co–Ni 29.9 per nm² at 2.38–2.89 Å, Al–Ni 1.4 per nm² at 2.84 Å", "structure": {"cell_A": [[8.38, 0.0, 0.0], [-0.097, 8.379, 0.0], [0.0, 0.0, 38.4]], "symbols": "Se Ni Ni Ni Se Se Ni Ni Ni Se Se Ni Ni Ni Se Se Ni Ni Ni Se Se Ni Ni Ni Se Se Ni Ni Ni Se Se Ni Ni Ni Se Se Ni Ni Ni Se Se Ni Ni Ni Se Se Ni Ni Ni Se Se Ni Ni Ni Se Se Ni Ni Ni Se Al Co Al Co Al Co Al Co Al Co Al Co Al Co Al Co Al Co Al Co Al Co Al Co Al Co Al Co Al Co Al Co Al Co Al Co Al Co Al Co Al Co Al Co Al Co Al Co Al Co Al Co Al Co Al Co Al Co Al Co Al Co Al Co Al Co Al Co Al Co Al Co Al Co Al Co Al Co Al Co Al Co Al Co Al Co Al Co Al Co", "substrate_atoms": 60, "positions_from_the_learned_potential_A": [[0.95, 0.86, 6.72], [4.2, 2.94, 7.03], [3.05, 0.89, 7.87], [0.93, 4.16, 8.96], [2.98, 3.0, 8.99], [1.02, 1.04, 11.01], [4.1, 3.1, 11.04], [3.09, 0.99, 12.08], [0.94, 4.15, 13.14], [3.03, 3.07, 13.15], [0.89, 0.98, 15.22], [4.29, 3.06, 15.1], [3.07, 0.92, 16.04], [1.27, 1.69, 17.5], [2.97, 3.09, 16.89], [0.9, 5.05, 6.72], [4.15, 7.13, 7.03], [3.0, 5.08, 7.87], [0.88, 8.35, 8.96], [2.93, 7.19, 8.99], [0.97, 5.23, 11.01], [4.05, 7.29, 11.04], [3.04, 5.18, 12.08], [0.88, 8.32, 13.13], [2.98, 7.26, 13.15], [0.88, 5.28, 15.2], [4.14, 7.29, 15.18], [3.05, 5.26, 16.08], [1.16, 4.39, 17.39], [2.85, 7.28, 17.12], [5.14, 0.86, 6.72], [0.01, 2.94, 7.03], [7.24, 0.89, 7.87], [5.12, 4.16, 8.96], [7.17, 3.0, 8.99], [5.21, 1.04, 11.01], [8.29, 3.1, 11.04], [7.28, 0.99, 12.08], [5.18, 4.17, 13.1], [7.23, 3.06, 13.18], [5.33, 0.95, 15.24], [8.32, 3.11, 15.31], [7.28, 0.96, 16.6], [4.87, 1.71, 17.48], [7.16, 3.11, 17.37], [5.09, 5.05, 6.72], [-0.04, 7.13, 7.03], [7.19, 5.08, 7.87], [5.07, 8.35, 8.96], [7.12, 7.19, 8.99], [5.16, 5.23, 11.01], [8.24, 7.29, 11.04], [7.23, 5.18, 12.08], [5.1, 8.33, 13.1], [7.16, 7.25, 13.15], [5.27, 5.27, 15.22], [8.13, 7.3, 15.32], [7.24, 5.22, 16.55], [4.91, 4.36, 17.4], [7.24, 7.26, 17.62], [7.19, 7.24, 31.68], [5.87, 0.25, 30.34], [7.19, 7.24, 28.88], [5.87, 0.25, 27.48], [7.19, 7.24, 26.07], [5.87, 0.25, 24.65], [7.19, 7.24, 23.26], [5.85, 0.24, 21.86], [7.18, 7.23, 20.51], [5.96, 0.23, 19.03], [1.6, 7.24, 31.68], [0.28, 0.25, 30.34], [1.6, 7.24, 28.88], [0.29, 0.25, 27.48], [1.6, 7.24, 26.07], [0.28, 0.25, 24.65], [1.61, 7.24, 23.24], [0.31, 0.25, 21.86], [1.61, 7.23, 20.33], [0.2, 0.23, 19.06], [4.39, 7.24, 31.68], [3.08, 0.25, 30.34], [4.39, 7.24, 28.88], [3.08, 0.25, 27.48], [4.39, 7.24, 26.07], [3.08, 0.25, 24.65], [4.38, 7.24, 23.24], [3.08, 0.25, 21.82], [4.39, 7.23, 20.33], [3.09, 0.26, 18.92], [7.22, 4.44, 31.68], [5.81, 5.84, 30.34], [7.22, 4.44, 28.88], [5.81, 5.84, 27.48], [7.22, 4.44, 26.07], [5.81, 5.84, 24.65], [7.22, 4.44, 23.25], [5.79, 5.85, 21.86], [7.22, 4.49, 20.48], [5.88, 5.86, 19.02], [1.63, 4.44, 31.68], [0.22, 5.84, 30.34], [1.63, 4.44, 28.88], [0.22, 5.84, 27.48], [1.63, 4.44, 26.07], [0.22, 5.84, 24.65], [1.64, 4.44, 23.24], [0.24, 5.85, 21.86], [1.64, 4.47, 20.35], [0.13, 5.86, 19.04], [4.42, 4.44, 31.68], [3.01, 5.84, 30.34], [4.43, 4.44, 28.88], [3.01, 5.84, 27.48], [4.43, 4.44, 26.07], [3.01, 5.84, 24.65], [4.42, 4.44, 23.24], [3.01, 5.85, 21.82], [4.42, 4.49, 20.38], [3.03, 5.84, 18.9], [7.25, 1.65, 31.68], [5.84, 3.05, 30.34], [7.25, 1.65, 28.88], [5.84, 3.05, 27.48], [7.25, 1.65, 26.07], [5.84, 3.05, 24.65], [7.25, 1.65, 23.25], [5.82, 3.05, 21.86], [7.25, 1.62, 20.48], [5.87, 3.06, 19.2], [1.66, 1.65, 31.68], [0.25, 3.05, 30.34], [1.66, 1.65, 28.88], [0.25, 3.05, 27.48], [1.66, 1.65, 26.07], [0.25, 3.05, 24.65], [1.67, 1.65, 23.24], [0.27, 3.05, 21.85], [1.67, 1.63, 20.36], [0.16, 3.05, 19.15], [4.46, 1.65, 31.68], [3.04, 3.05, 30.34], [4.46, 1.65, 28.88], [3.05, 3.05, 27.48], [4.46, 1.65, 26.07], [3.05, 3.05, 24.65], [4.45, 1.65, 23.24], [3.04, 3.05, 21.82], [4.46, 1.61, 20.38], [3.09, 3.04, 19.07]], "relaxed_positions_A": [[0.95, 0.86, 6.72], [4.2, 2.94, 7.03], [3.05, 0.89, 7.87], [0.93, 4.16, 8.96], [2.98, 3.0, 8.99], [1.02, 1.04, 11.01], [4.1, 3.1, 11.04], [3.09, 0.99, 12.08], [0.93, 4.15, 13.13], [3.05, 3.08, 13.15], [0.93, 1.02, 15.2], [4.32, 3.07, 15.1], [3.12, 0.93, 16.16], [1.28, 1.76, 17.53], [2.98, 3.13, 16.9], [0.9, 5.05, 6.72], [4.15, 7.13, 7.03], [3.0, 5.08, 7.87], [0.88, 8.35, 8.96], [2.93, 7.19, 8.99], [0.97, 5.23, 11.01], [4.05, 7.29, 11.04], [3.04, 5.18, 12.08], [0.87, 8.33, 13.12], [2.98, 7.27, 13.15], [0.89, 5.28, 15.16], [4.09, 7.31, 15.22], [3.07, 5.29, 16.14], [1.13, 4.38, 17.37], [2.5, 7.29, 17.13], [5.14, 0.86, 6.72], [0.01, 2.94, 7.03], [7.24, 0.89, 7.87], [5.12, 4.16, 8.96], [7.17, 3.0, 8.99], [5.21, 1.04, 11.01], [8.29, 3.1, 11.04], [7.28, 0.99, 12.08], [5.17, 4.19, 13.1], [7.22, 3.07, 13.18], [5.32, 0.93, 15.27], [8.32, 3.13, 15.3], [7.33, 0.96, 16.6], [4.92, 1.77, 17.5], [7.18, 3.12, 17.36], [5.09, 5.05, 6.72], [-0.04, 7.13, 7.03], [7.19, 5.08, 7.87], [5.07, 8.35, 8.96], [7.12, 7.19, 8.99], [5.16, 5.23, 11.01], [8.24, 7.29, 11.04], [7.23, 5.18, 12.08], [5.09, 8.33, 13.11], [7.17, 7.26, 13.15], [5.25, 5.29, 15.22], [8.18, 7.32, 15.32], [7.25, 5.25, 16.52], [4.93, 4.38, 17.41], [7.24, 7.27, 17.62], [7.22, 7.26, 31.71], [5.9, 0.28, 30.37], [7.22, 7.26, 28.91], [5.9, 0.28, 27.51], [7.22, 7.26, 26.1], [5.9, 0.28, 24.68], [7.22, 7.26, 23.28], [5.88, 0.26, 21.87], [7.21, 7.26, 20.52], [6.0, 0.27, 19.02], [1.63, 7.26, 31.71], [0.31, 0.28, 30.37], [1.63, 7.26, 28.91], [0.32, 0.28, 27.51], [1.63, 7.26, 26.1], [0.31, 0.28, 24.68], [1.64, 7.26, 23.26], [0.34, 0.27, 21.87], [1.64, 7.26, 20.32], [0.2, 0.26, 19.04], [4.42, 7.26, 31.71], [3.11, 0.28, 30.37], [4.42, 7.26, 28.91], [3.11, 0.28, 27.51], [4.42, 7.26, 26.1], [3.11, 0.28, 24.68], [4.41, 7.26, 23.26], [3.11, 0.27, 21.82], [4.41, 7.26, 20.3], [3.12, 0.32, 18.87], [7.25, 4.47, 31.71], [5.84, 5.86, 30.37], [7.25, 4.47, 28.91], [5.84, 5.86, 27.51], [7.25, 4.47, 26.1], [5.84, 5.86, 24.68], [7.25, 4.47, 23.27], [5.81, 5.88, 21.87], [7.25, 4.51, 20.52], [5.93, 5.86, 19.03], [1.66, 4.47, 31.71], [0.25, 5.86, 30.37], [1.66, 4.47, 28.91], [0.25, 5.86, 27.51], [1.66, 4.47, 26.1], [0.25, 5.86, 24.68], [1.67, 4.46, 23.25], [0.28, 5.87, 21.87], [1.67, 4.49, 20.34], [0.15, 5.87, 19.03], [4.46, 4.47, 31.71], [3.04, 5.86, 30.37], [4.46, 4.47, 28.91], [3.04, 5.86, 27.51], [4.46, 4.47, 26.1], [3.04, 5.86, 24.68], [4.44, 4.46, 23.25], [3.04, 5.87, 21.83], [4.45, 4.52, 20.39], [3.06, 5.83, 18.85], [7.28, 1.67, 31.71], [5.87, 3.07, 30.37], [7.28, 1.67, 28.91], [5.87, 3.07, 27.51], [7.28, 1.67, 26.1], [5.87, 3.07, 24.68], [7.28, 1.67, 23.26], [5.85, 3.07, 21.88], [7.28, 1.64, 20.51], [5.9, 3.09, 19.21], [1.69, 1.67, 31.71], [0.28, 3.07, 30.37], [1.69, 1.67, 28.91], [0.28, 3.07, 27.51], [1.7, 1.67, 26.1], [0.28, 3.07, 24.68], [1.7, 1.67, 23.25], [0.3, 3.07, 21.87], [1.69, 1.65, 20.34], [0.17, 3.08, 19.16], [4.49, 1.67, 31.71], [3.08, 3.07, 30.37], [4.49, 1.67, 28.91], [3.08, 3.07, 27.51], [4.49, 1.67, 26.1], [3.08, 3.07, 24.68], [4.48, 1.67, 23.25], [3.07, 3.07, 21.83], [4.5, 1.63, 20.39], [3.15, 3.07, 19.08]], "largest_force_eV_per_A": 0.039}, "notes_on_the_results": {"warnings": ["The joined cell has rearranged, moving an atom of Ni in Ni₃Se₂ by 1.8 Å, and another search could end elsewhere."]}, "run_times": ["structure search with the learned potential PET-MAD and D3 (150 atoms): 320 s on 16 vCPUs (AMD EPYC).", "r²SCAN+rVV10 relaxation of a slab in our DFT code, 5 runs (60 to 150 atoms): 30 to 675 s each on 16 vCPUs (AMD EPYC, Intel Xeon).", "r²SCAN+rVV10 single point of a slab in our DFT code, 5 runs (60 to 150 atoms): 52 to 955 s each on 16 vCPUs (AMD EPYC, Intel Xeon)."]}